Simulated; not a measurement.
{"formula": "YOF", "space_group": "F-43m", "property": "elastic stiffness", "method": {"name": "r²SCAN, from the stresses under strains of about 1% with the atoms relaxed, at 0 K", "program": "dft", "known_error": "In our tests of r²SCAN on semiconductors and insulators without moments, the bulk modulus was typically 6% from the measured one (167 crystals), and the shear modulus 4%, mostly too high (57)."}, "notes": ["The constants are the independent ones, in Voigt's notation.", "The first three moduli are a polycrystal's, as Hill's means of Reuss's and Voigt's bounds, and they give the sound speeds and the Debye temperature. The hydrostatic bulk modulus is a single crystal's, in the limit of zero pressure. The minimum conductivity is Cahill's estimate of what vibrations alone would carry in the same solid fully disordered, at high temperature, and isn't the crystal's.", "An elastically stable crystal can still have unstable vibrations.", "The remaining notes are on the crystal's structure and ground state.", "The gap in r²SCAN is typically 20 to 30% too narrow, by our tests."], "structure": {"cell": {"a": 5.382}, "sites": [["Y", "4a", 0, 0, 0], ["O", "4c", 0.25, 0.25, 0.25], ["F", "4d", 0.75, 0.75, 0.75]], "relaxed_in": "r²SCAN", "starting_structure": "a calculated one from the Materials Project"}, "values": {"bulk_modulus_GPa": 156, "shear_modulus_GPa": 74.0, "young_modulus_GPa": 192, "poisson_ratio": 0.29, "elastically_stable": true, "elastic_constants_GPa": {"C11": 303, "C12": 81.7, "C44": 56.2}, "density_g_per_cm3": 5.28, "hydrostatic_bulk_modulus_GPa": 156, "bulk_modulus_bounds_GPa": [156, 156], "shear_modulus_bounds_GPa": [69.9, 78.0], "universal_anisotropy_index": 0.58, "bulk_over_shear_modulus": 2.1, "young_moduli_along_x_y_z_GPa": [268, 268, 268], "linear_compressibilities_along_x_y_z_per_TPa": [2.14, 2.14, 2.14], "longitudinal_sound_speed_km_per_s": 6.94, "transverse_sound_speed_km_per_s": 3.74, "mean_sound_speed_km_per_s": 4.18, "debye_temperature_K": 529, "minimum_lattice_thermal_conductivity_W_per_m_K": 1.5}, "measured": ["Measured on YOF (phase not stated): density 5.18 g/cm³.", "Measured on YOF (rhombohedral, R-3m): density 5.23 g/cm³ (powder, X-ray density, X-ray diffraction)."], "ground_state": {"method": "r²SCAN", "program": "dft", "energy_above_hull_meV_per_atom": 47, "magnetic_order": "none"}, "notes_on_the_results": {"notes": ["The remaining notes are on the crystal's structure and ground state.", "The crystal lies 47 meV per atom above another structure of this formula, a measured one (COD 2106385) in space group R-3m."]}, "run_times": {"this_property": ["r²SCAN relaxation in a fixed cell for the elastic constants, 2 runs (3 atoms, 8×8×8 k-mesh, 4 steps): 9 to 14 s each on 4 vCPUs (AMD EPYC)."]}}